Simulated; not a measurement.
{"formula": "Cu4SbP10", "space_group": "R3m", "property": "Mössbauer parameters", "of": {"nucleus": "121Sb"}, "method": {"name": "r²SCAN", "program": "dft", "known_error": "In our tests its isomer shifts missed 16 measured ones by 0.5 mm/s on average, and its quadrupole couplings missed 83 measured ones of various elements, three of them Sb's, by 10% in the median."}, "notes": ["The parameters are for atoms at rest. Velocities are for the γ ray of 37.13 keV. The coupling is eQVzz, for the ground level's tabulated quadrupole moment Q of −543 mb (Stone, IAEA, INDC(NDS)-0833, 2021).", "The isomer shift is against InSb, from the density at the nucleus by a straight line that is fitted to the measured shifts of 16 sites. In our tests that line put InSb itself at +0.47 mm/s, and not at zero. How well it ranks similar crystals hasn't been tested.", "Spin–orbit coupling is left out, which can move the gradients at and beside Sb. In our tests it moved some heavy elements' by next to nothing, and Bi's in Bi₂Se₃ by over half."], "structure": {"cell": {"a": 7.277, "c": 17.674}, "sites": [["Cu", "3a", 0, 0, 0], ["Cu", "9b", 0.1668, 0.8332, 0.4627], ["Sb", "3a", 0, 0, 0.564], ["P", "3a", 0, 0, 0.1271], ["P", "9b", 0.1618, 0.8382, 0.3354], ["P", "9b", 0.1692, 0.8308, 0.9584], ["P", "9b", 0.1703, 0.8297, 0.835]], "relaxed_in": "r²SCAN", "starting_structure": "a calculated one, made by putting other elements into a structure from the Materials Project or the Crystallography Open Database and relaxing it with the learned potential PET-OMat"}, "values": {"sites": {"Sb": {"isomer_shift_mm_per_s": -2.47, "quadrupole_coupling_mm_per_s": null}}}, "ground_state": {"method": "r²SCAN", "program": "dft", "energy_above_hull_meV_per_atom": 25, "magnetic_order": "none"}, "notes_on_the_results": {"notes": ["At Sb the calculation gives a quadrupole coupling eQVzz of −0.19 mm/s, from Vzz = +0.43 along c and η = 0 (a coarser mesh of k-points changes it by 0.44 mm/s), with Vzz in 10²¹ V/m². The mesh changes the quadrupole coupling by more than its size, so it isn't given as a value.", "By Löwdin's projections, Sb's valence shell holds 1.80 s and 3.14 p electrons, of which the p orbital along the axis of Vzz holds 1.06 electrons, and the two across it 1.04 each on average. These counts move charge from anions to cations, so they compare only between sites with like neighbours, and to about 0.03 electron. In our tests an imbalance of under 0.2 electron followed the gradient poorly. In a few test crystals an s electron was worth about −19 mm/s of shift, and a p electron +1."]}, "run_times": {"this_property": ["r²SCAN single point with electric field gradients (15 atoms, 9×9×9 k-mesh): 23 s on 16 vCPUs (AMD EPYC).", "r²SCAN single point with electric field gradients (15 atoms, 7×7×7 k-mesh): 28 s on 4 vCPUs (AMD EPYC).", "r²SCAN single point (15 atoms, 7×7×7 k-mesh): 43 s on 4 vCPUs (AMD EPYC).", "Together these used 11 vCPU-minutes."]}}